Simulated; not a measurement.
{"formula": "Ba8P5Se", "space_group": "I-4", "property": "relaxed structure and formation energy", "method": {"name": "r²SCAN+rVV10", "program": "dft"}, "notes": ["A learned potential took the relaxation's first steps, and DFT finished it. No distortion of lower symmetry was looked for, except any that an order of spins or orbitals brings, so the crystal may be unstable against one.", "The hull is built from a list of measured and predicted phases of these elements, in the same method. Most of those were relaxed by a learned potential and then loosely by DFT, which in a few left the potential's cell as it was.", "The states at the Fermi level are averaged over about 0.1 eV.", "A label such as Ba1 counts that element's sites, in the structure's order.", "The formation energy is relative to bcc Ba, black P (measured enthalpies usually start from red P or else from white P, which lies higher) and trigonal Se.", "Our list of phases has no other structure of this formula, so none was compared."], "caution": "Some of these results are doubtful; see the notes after them.", "values": {"formation_energy_eV_per_atom": -1.421, "energy_above_hull_meV_per_atom": 11, "cohesive_energy_eV_per_atom": 4.15, "band_gap_eV": 0.0, "states_at_fermi_level_per_eV_per_atom": 0.78, "unenhanced_sommerfeld_coefficient_mJ_per_K2_per_mol_of_atoms": 1.85, "density_g_per_cm3": 4.78, "volume_Å3_per_atom": 33.07, "magnetic_order": "ferromagnetic", "kind_of_order_is_decided_in_this_method": false, "net_moment_μB_per_formula_unit": 0.71, "dimensions_of_bonding": 3, "is_polar": false, "nearest_neighbours_Å": {"Ba–P": 3.21, "Ba–Se": 3.28}, "neighbours": {"Ba1": "5 P at 3.21 to 3.57 Å and 1 Se at 3.56 Å [BaP₅Se octahedron, uneven bonds, angles 79 to 108°]", "Ba2": "5 P at 3.21 to 3.52 Å and 1 Se at 3.28 Å [BaP₅Se octahedron, angles 81 to 108°]", "P1": "8 Ba (4 at 3.22 and 4 at 3.52 Å)", "P2": "8 Ba at 3.21 to 3.57 Å", "Se": "8 Ba (4 at 3.28 and 4 at 3.56 Å)"}, "shortest_distances_of_other_pairs_Å": {"Ba–Ba": 3.72}, "lowest_mixture_of_other_formulas": [{"formula": "Ba4P3", "space_group": "Pbam", "share_of_atoms": 0.5, "formation_energy_eV_per_atom": -1.28, "structure_is_from": "the Materials Project"}, {"formula": "Ba3P2", "space_group": "I-42d", "share_of_atoms": 0.357, "formation_energy_eV_per_atom": -1.259, "structure_is_from": "the Materials Project"}, {"formula": "BaSe", "space_group": "Fm-3m", "share_of_atoms": 0.143, "formation_energy_eV_per_atom": -2.395, "structure_is_from": "the Materials Project"}], "energy_above_that_mixture_meV_per_atom": 11}, "structure": {"cell": {"a": 9.759, "c": 9.722}, "sites": [["Ba", "8g", 0.0682, 0.3169, 0.941], ["Ba", "8g", 0.0719, 0.1765, 0.3069], ["P", "2a", 0, 0, 0], ["P", "8g", 0.1269, 0.2479, 0.6241], ["Se", "2c", 0, 0.5, 0.25]], "relaxed_in": "r²SCAN+rVV10", "before_relaxation": {"source": "a guess, made by putting other elements into another crystal's structure, and relaxing or resizing it with learned potentials", "space_group": "I-4", "cell": {"a": 9.781, "c": 9.773}, "sites": [["Ba", "8g", 0.0665, 0.3128, 0.9363], ["Ba", "8g", 0.069, 0.1779, 0.3101], ["P", "2a", 0, 0, 0], ["P", "8g", 0.1272, 0.2483, 0.6233], ["Se", "2c", 0, 0.5, 0.25]]}}, "notes_on_the_results": {"notes": ["Through its 5 P and 1 Se, each Ba shares faces with 5 Ba, edges with 6 Ba, and corners with 15 Ba (Ba–P/Se–Ba 130 to 162°).", "The relaxed crystal is itself among the listed phases, one built by analogy with a form of Ca₈P₅Se.", "The magnetic order is undecided, since no order with opposed spins was tried. DFT often gives a metal weak moments that the real one lacks, so this one's may not be real.", "Its Fermi level lies about 0.3 eV below a gap of about 1.4 eV, with 1 hole between them for every 14 atoms."], "on_the_method": {"known_error": "On compounds with a large volume per atom in our tests, it missed measured formation enthalpies by 0.06 eV per atom and volumes by 1.7% on average. Its competing phases and elements may have used any of our builds. Put on one zero, their energies agreed within 0.13 meV per atom in nine of ten, but about one magnetic run in fifty ended in another state."}}, "run_times": {"relaxation_and_ground_state": ["The learned potential PET-MAD, first guess at the structure, which DFT may not use (14 atoms): 12 s on 4 vCPUs (AMD EPYC).", "r²SCAN+rVV10 single point, 2 runs (14 atoms): 18 s (72 k-points, light settings) and 25 s (3×3×3 k-mesh, spin-polarised) on 4 vCPUs (AMD EPYC).", "r²SCAN+rVV10 single point, 4 runs (14 atoms): from 10 s (72 k-points, spin-polarised, light settings) to 26 s (192 k-points, spin-polarised) on 16 vCPUs (AMD EPYC), summing to 60 s.", "r²SCAN+rVV10 relaxation (14 atoms, 96 k-points, spin-polarised, 5 steps): 29 s on 16 vCPUs (AMD EPYC).", "r²SCAN+rVV10 single point with band energies, 2 runs (14 atoms, 192 k-points, spin-polarised): 27 s (bands at 3 k-points) and 45 s (bands at 89 k-points) on 16 vCPUs (AMD EPYC).", "Together these used 47 vCPU-minutes."]}}